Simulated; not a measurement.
{"formula": "Mg6ZnFeO8", "space_group": "Cmmm", "property": "orbital make-up of the electronic states", "method": {"name": "r²SCAN+U (U = 2.5 eV on Fe), with Löwdin's projections of the states", "program": "our DFT code", "known_error": "In our tests on eleven compounds of Cr to Ni, VASP's U, which acts on other orbitals than our DFT code's, gave the d states 1 to 9 points more of the valence edge, in one made the lowest empty state another band's, and moved the d states' centre up by up to 0.4 eV and the anion's p down by up to 0.6 in the five where those were compared, while another choice of orbitals often changes a share by 10 to 60% of itself."}, "notes": ["Our DFT code projects the states on free atoms' orbitals, made orthogonal by Löwdin's method, and our own script averages over energy, so counts and shares are approximate.", "A shell's centre is the mean energy of the middle 80% of its filled states, over all its element's atoms, and its marks are the means around their 10% and 90% points. Its count includes its share of the bonds, so a formally empty shell has one too.", "What a shell has below the lowest energy that is counted, as in the 2s bands of N, O and F, is left out, so its count can be short.", "In our tests against measurement (in arXiv:1505.05245 and arXiv:2007.11150), r²SCAN put the d states of Zn and Cd 1.6 to 3.2 eV too high.", "Energies are from the valence-band top, and states are counted down to −12 eV, or −17 for Zn 3d. A shell may have gaps between its marks, so its centre is a mean and needn't be a level. Weight in a distant band can pull a mark far out, and the centre too.", "The U lowers the filled states of the shell that it acts on and raises the empty ones, so these figures depend on its size.", "The shares of the highest filled and the lowest empty state are means over any states that are degenerate with them. Those within 0.3 eV can differ, since a flatter band nearby can outweigh that state.", "The remaining notes are on the crystal's structure and ground state.", "In our tests on oxides, the gap in r²SCAN with a U missed measured ones by 0.5 eV on average, and was about as often too wide as too narrow.", "r²SCAN+U can choose the wrong magnetic order, or give one to a crystal that really has none.", "With a U, an order of the d orbitals can distort a crystal far more than it really does."], "caution": "Some of these results are doubtful; see the notes after them.", "values": {"filled_shells": {"Zn 3d": {"electrons_per_atom": 9.9, "centre_eV": -5.94, "lower_mark_eV": -6.9, "upper_mark_eV": -3.7}, "Fe 3d": {"electrons_per_atom": 6.2, "centre_eV": -3.4, "lower_mark_eV": -6.3, "upper_mark_eV": -0.3}, "O 2p": {"electrons_per_atom": 5.5, "centre_eV": -4.12, "lower_mark_eV": -6.4, "upper_mark_eV": -2.4}}, "shares_within_0.3_eV_of_the_valence_band_top_percent": {"Fe 3d": 86, "O 2p": 12, "the rest": 1}, "shares_within_0.3_eV_of_the_conduction_band_bottom_percent": {"Fe 3d": 6, "O 2p": 5, "the rest": 89}, "shares_of_the_highest_filled_state_percent": {"Fe 3d": 85, "O 2p": 14, "the rest": 1}, "shares_of_the_lowest_empty_state_percent": {"Fe 3d": 2, "O 2p": 2, "the rest": 96}}, "structure": {"cell": {"a": 5.967, "b": 5.992, "c": 8.492}, "sites": [["Mg", "2a", 0, 0, 0], ["Mg", "2d", 0, 0, 0.5], ["Mg", "8m", 0.25, 0.25, 0.2483], ["Zn", "2b", 0.5, 0, 0], ["Fe", "2c", 0.5, 0, 0.5], ["O", "4e", 0.25, 0.25, 0], ["O", "4f", 0.25, 0.25, 0.5], ["O", "4k", 0, 0, 0.2505], ["O", "4l", 0, 0.5, 0.2463]], "relaxed_in": "r²SCAN+U (U = 2.5 eV on Fe)", "starting_structure": "a calculated one from the Materials Project"}, "ground_state": {"method": "r²SCAN+U", "program": "our DFT code", "energy_above_hull_meV_per_atom": 20, "magnetic_order": "antiferromagnetic"}, "notes_on_the_results": {"notes": ["The rest of the states lies in shells that aren't named, such as most elements' outer s, or in no orbital, as between the atoms. At the conduction-band bottom it is so large that the named shells are a poor description. Most metals' empty p shells aren't projected on, so their neighbours' counts and shares take in part of that weight.", "The remaining notes are on the crystal's structure and ground state.", "The crystal's structure is within 0.1 Å of space group P4/mmm.", "The crystal's relaxation began in space group P4/mmm with 16 atoms in the primitive cell, and didn't keep that symmetry.", "The lowest calculated mixture of competing phases rests on the fitted energy of Fe, with which that metal's compounds are usually off by 0.1 eV for each of its atoms, and seldom by over 0.3. Alloys and other metal-rich compounds of Fe are left out in r²SCAN+U, and one of them might lower the mixture.", "The electrons with a U may settle in several states, and this is the lowest that a search found in this cell."]}, "run_times": {"this_property": ["Our DFT code, r²SCAN+U single point with density of states (32 atoms, 75 k-points, 700-point k-mesh for the density of states, spin-polarised): 93 s on 16 vCPUs (AMD EPYC)."]}}